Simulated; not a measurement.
{"formula": "RbBi2(SeO3)F5", "space_group": "P2_1/c", "property": "electric field gradients and quadrupole couplings", "method": {"name": "r²SCAN", "program": "dft", "known_error": "In our tests on 74 crystals, 83 quadrupole couplings of various elements lay typically 10% from the measured ones, and within 25% four times in five, though small ones can be far off."}, "notes": ["The gradients are for atoms at rest. Vzz is the tensor's principal value of largest size. A coupling is the size of eQVzz/h, for the isotope's tabulated quadrupole moment Q (Stone, IAEA, INDC(NDS)-0833, 2021, and for Bi arXiv:2503.19488). A site's number counts its element's sites in the structure's order. The gradients are calculated with harder PAW data than usual, which can change the gradients at elements other than Bi by about a tenth.", "Spin–orbit coupling is left out, which can move the gradients at and beside Bi. In our tests it moved some heavy elements' by next to nothing, and Bi's in Bi₂Se₃ by over half.", "The remaining notes are on the crystal's structure and ground state.", "With spin–orbit coupling a gap in r²SCAN is usually too narrow, so it needn't be nearer the real one than the gap without."], "caution": "The crystal's structure or ground state is in some doubt; see the notes after the results.", "structure": {"cell": {"a": 9.493, "b": 8.86, "c": 8.954, "beta": 91.8}, "sites": [["Rb", "4e", 0.0128, 0.2431, 0.0213], ["Bi", "4e", 0.2571, 0.507, 0.2638], ["Bi", "4e", 0.2925, 0.5313, 0.7694], ["Se", "4e", 0.4811, 0.242, 0.4763], ["O", "4e", 0.3646, 0.7311, 0.9232], ["O", "4e", 0.4868, 0.6092, 0.6394], ["O", "4e", 0.4971, 0.0913, 0.3577], ["F", "4e", 0.0308, 0.0118, 0.7596], ["F", "4e", 0.1739, 0.748, 0.2154], ["F", "4e", 0.2098, 0.0236, 0.5119], ["F", "4e", 0.2154, 0.0134, 0.0117], ["F", "4e", 0.2335, 0.2466, 0.7663]], "relaxed_in": "r²SCAN", "starting_structure": "a measured one from the Crystallography Open Database"}, "values": {"sites": {"Rb": {"Vzz_1e21_V_per_m2": -2.84, "asymmetry": 0.48, "isotope": "87Rb", "quadrupole_coupling_size_MHz": 9.18, "highest_NQR_line_MHz": 4.76}, "Bi1": {"Vzz_1e21_V_per_m2": -23.4, "asymmetry": 0.36, "Vzz_axis": "towards a neighbouring F", "isotope": "209Bi", "quadrupole_coupling_size_MHz": 239, "highest_NQR_line_MHz": 39.3}, "Bi2": {"Vzz_1e21_V_per_m2": -12.4, "asymmetry": 0.78, "Vzz_axis": "at 82° to its shortest bond (to F)", "isotope": "209Bi", "quadrupole_coupling_size_MHz": 127, "highest_NQR_line_MHz": 20.1}, "Se": {"Vzz_1e21_V_per_m2": -36.1, "asymmetry": 0.07}, "O1": {"Vzz_1e21_V_per_m2": 13.8, "asymmetry": 0.47, "isotope": "17O", "quadrupole_coupling_size_MHz": 8.52, "highest_NQR_line_MHz": 2.46}, "O2": {"Vzz_1e21_V_per_m2": 14.0, "asymmetry": 0.37, "isotope": "17O", "quadrupole_coupling_size_MHz": 8.68, "highest_NQR_line_MHz": 2.54}, "O3": {"Vzz_1e21_V_per_m2": 13.2, "asymmetry": 0.43, "isotope": "17O", "quadrupole_coupling_size_MHz": 8.15, "highest_NQR_line_MHz": 2.36}, "F1": {"Vzz_1e21_V_per_m2": 9.3, "asymmetry": 0.12}, "F2": {"Vzz_1e21_V_per_m2": 6.43, "asymmetry": 0.24}, "F3": {"Vzz_1e21_V_per_m2": 7.97, "asymmetry": 0.16}, "F4": {"Vzz_1e21_V_per_m2": 7.78, "asymmetry": 0.12}, "F5": {"Vzz_1e21_V_per_m2": 7.89, "asymmetry": 0.06}}}, "ground_state": {"method": "r²SCAN", "program": "dft", "energy_above_hull_meV_per_atom": 0, "magnetic_order": "none"}, "notes_on_the_results": {"notes": ["By Löwdin's projections, Bi1's p orbital along the axis of Vzz holds 0.48 electrons, and the two across it 0.43 each on average; Bi2's p orbital along the axis of Vzz holds 0.49 electrons, and the two across it 0.44 each on average. These counts move charge from anions to cations, so they compare only between sites with like neighbours, and to about 0.03 electron. In our tests an imbalance of under 0.2 electron followed the gradient poorly.", "The remaining notes are on the crystal's structure and ground state.", "The crystal's relaxation began in space group P-1 with 48 atoms in the primitive cell, and ended within 0.03 Å of the higher symmetry of space group P2_1/c.", "The ground state's band edges weren't searched for again with spin–orbit coupling, so its gap with that may be too wide.", "Without spin–orbit coupling, a wide gap in r²SCAN of an oxide of Bi is typically within about 10% of the measured edge of absorption."]}, "run_times": {"this_property": ["r²SCAN single point with electric field gradients (48 atoms, 54 k-points, 800 eV cutoff): 77 s on 16 vCPUs (AMD EPYC).", "r²SCAN single point (48 atoms, 54 k-points): 33 s on 16 vCPUs (AMD EPYC).", "Together these used 29 vCPU-minutes."]}}